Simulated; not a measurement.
{"formula": "ZrNbCo", "space_group": "Fmmm", "property": "relaxed structure and formation energy", "method": {"name": "r²SCAN", "program": "dft", "known_error": "On alloys and other crystals with few anions or none in our tests, it missed measured formation enthalpies by 0.05 eV per atom and volumes by 1.5% on average. Its competing phases and elements may have used any of our builds. Put on one zero, their energies agreed within 0.13 meV per atom in nine of ten, but about one magnetic run in fifty ended in another state."}, "notes": ["A learned potential took the relaxation's first steps, and DFT finished it. No distortion of lower symmetry was looked for, except any that an order of spins or orbitals brings, so the crystal may be unstable against one.", "The hull is built from a list of measured and predicted phases of these elements, in the same method. Most of those were relaxed by a learned potential and then loosely by DFT, which in a few left the potential's cell as it was.", "In our tests the cohesive energies of 22 transition metals missed by 0.4 eV per atom on average, and a compound carries its elements' errors in proportion.", "The states at the Fermi level are averaged over about 0.1 eV.", "The formation energy is relative to ω-Zr (lower in r²SCAN than its usual form), bcc Nb and ferromagnetic fcc Co (lower in r²SCAN than its usual form).", "Our list of phases has no other structure of this formula, so none was compared.", "r²SCAN puts the magnetic metals Cr, Fe and Co too low in energy beside many of their compounds, so one that has been made can seem unstable, most of all where that element is among its competing phases. In our tests, the formation energies of CoSb, Co₂P, Zr₂Co, HfCo₂, FeGe, FeSi and Cr₃Si lay about 0.1 to 0.2 eV per atom above measured ones, but those of Pt's alloys with Cr or Fe (CrPt₃, FePt, FePt₃ and Fe₃Pt) lay about as far below.", "This is the lowest state found from 11 collinear starts."], "structure": {"cell": {"a": 5.212, "b": 8.663, "c": 8.829}, "sites": [["Zr", "8h", 0, 0.1667, 0], ["Nb", "8i", 0, 0, 0.3379], ["Co", "8f", 0.25, 0.25, 0.25]], "relaxed_in": "r²SCAN", "before_relaxation": {"source": "a calculated one from the Alexandria database", "space_group": "Fmmm", "cell": {"a": 5.2, "b": 8.806, "c": 8.843}, "sites": [["Zr", "8h", 0, 0.165, 0], ["Nb", "8i", 0, 0, 0.3381], ["Co", "8f", 0.25, 0.25, 0.25]]}}, "values": {"formation_energy_eV_per_atom": -0.106, "energy_above_hull_meV_per_atom": 106, "cohesive_energy_eV_per_atom": 5.72, "band_gap_eV": 0.0, "states_at_fermi_level_per_eV_per_atom": 0.93, "unenhanced_sommerfeld_coefficient_mJ_per_K2_per_mol_of_atoms": 2.2, "density_g_per_cm3": 8.1, "volume_Å3_per_atom": 16.61, "magnetic_order": "none", "dimensions_of_bonding": 3, "is_polar": false, "nearest_neighbours_Å": {"Co–Co": 2.61, "Nb–Co": 2.64, "Zr–Co": 2.66}, "neighbours": {"Zr": "4 Co at 2.66 Å, 3 Zr (1 at 2.89 and 2 at 2.98 Å) and 8 Nb (2 at 3.22 and 6 at 3.31 Å)", "Nb": "4 Co at 2.64 Å, 3 Nb (1 at 2.86 and 2 at 3.03 Å) and 8 Zr (2 at 3.22 and 6 at 3.31 Å)", "Co": "2 Co at 2.61 Å, 4 Nb at 2.64 Å and 4 Zr at 2.66 Å"}, "lowest_mixture_of_other_formulas": [{"formula": "ZrCo", "space_group": "Pm-3m", "share_of_atoms": 0.667, "formation_energy_eV_per_atom": -0.318, "structure_is_from": "the Materials Project"}, {"formula": "Nb", "share_of_atoms": 0.333}], "energy_above_that_mixture_meV_per_atom": 106}, "notes_on_the_results": {"notes": ["The relaxed crystal is itself among the listed phases, one from Alexandria."]}, "run_times": {"relaxation_and_ground_state": ["The learned potential PET-OMat, first guess at the structure, which DFT may not use (6 atoms): 10 s on 4 vCPUs (AMD EPYC).", "r²SCAN single point, 7 runs (6 atoms): from 8 s (105 k-points, spin-polarised) to 26 s (8×8×8 k-mesh, spin-polarised, light settings) on 4 vCPUs (AMD EPYC), summing to 1.9 min.", "r²SCAN single point, 9 runs (12 atoms, spin-polarised): from 14 s (256 k-points, light settings) to 30 s (432 k-points) on 16 vCPUs (AMD EPYC), summing to 3.1 min.", "r²SCAN relaxation (6 atoms, 360 k-points, 7 steps): 19 s on 4 vCPUs (AMD EPYC).", "r²SCAN single point with band energies (6 atoms, 8×8×8 k-mesh, bands at 367 k-points): 7 s on 16 vCPUs (AMD EPYC).", "Together these used 62 vCPU-minutes."]}}